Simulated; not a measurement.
{"subject": "Segregation of N to the coherent interface of Rh(111) with Ru(0001)", "series": ["Guests at the coherent interface of Rh(111) with Ru(0001), in which the guest changes", "N at the interfaces of Rh (fcc), in which the other material or the faces that meet changes"], "method": "Plane-wave PAW r²SCAN, at a cutoff of 510 eV, with no spin–orbit coupling, zero-point energy or entropy. The periodic cell has 132 sites and one guest for every 0.75 nm² of the interface, 9.3 Å from its images. Its size is fixed, and its second interface, whose atoms are held, is 15.4 Å away across the Rh. The learned potential PET-MAD proposed forms at the interface from 35 starts. r²SCAN relaxed 7 of those forms, mostly the likeliest to be lowest. The perfect crystal, in a cell of 108 sites, was searched likewise. The starts had the guest both on sites and in holes, and an atom that it replaces goes to the perfect crystal. A guest beside a vacancy wasn't tried, and a large one may lie lower there. Nor was it tried on the sites of the Ru or inside that, where it may lie lower. Relaxations ran to 0.015 eV/Å, looser than the program's default, on 6 k-points with a Gaussian smearing of 0.25 eV. Each energy is a single point on 33 k-points, at a smearing of 0.15 eV, with a search for lower electronic states, extrapolated to no smearing. In those the program solves a few k-points and interpolates to the rest, which isn't its default, and the search's trials take a coarser mesh. The other cells' meshes are about as dense. The other methods are such single points on r²SCAN's lowest structures, scaled to their own volume of Rh: PBEsol (480 eV, lengths × 0.9943) and RPBE (480 eV, lengths × 1.0142). Neighbours are an element's atoms up to 1.25 times as far as its nearest. A segregation energy is a form's energy less that of the guest's lowest form in the perfect crystal, so a negative one means that the interface binds it. Whether the guest would dissolve or precipitate isn't tested.", "known_errors": "In our tests on 6 cases at interfaces, twice the area moved the lowest segregation energy by 0.04 eV on average (8% of the mean size, and at most 0.11 eV), and the change in the work of separation by 0.07 eV on average (8% of the mean size, and at most 0.18 eV). Harder searches on other potentials found a form over 0.05 eV lower, in the bulk or at the interface, in none of 20 random cases, and on the faces in 4 of 20. None of those tests had a compound wire or SiO2. ", "lab_check": "Too few measurements could be compared to pass or fail our segregation energies at interfaces. Against the only one, a loosely measured enthalpy at Al's interface with Al₂O₃, r²SCAN bound the guest too weakly, by 57% of the measured size.", "clean_interface": {"method": "r²SCAN", "surface_cells_of_wire_and_partner": [1, 1], "angle_between_their_shortest_lattice_vectors_deg": 0.0, "wire_strain_percent": 0, "partner_principal_strains_percent": [-0.6, -0.6], "wire_thickness_A": 15.4, "partner_thickness_A": 8.5, "wire_atoms_in_a_full_layer": 12, "wire_atoms_added_at_the_interface": 0, "wires_outer_layers": [{"atoms": 12, "spacing_from_the_partners_first_layer_A": 2.16}], "pairs_across_the_interface": {"Rh-Ru": {"shortest_A": 2.66, "within_3.46_A": {"pairs_per_nm2": 48.0, "mean_A": 2.66}}}, "work_of_separation_J_m2": 5.1, "work_of_parting_one_layer_within_the_wire_J_m2": 4.34, "found_by": "learned potentials' searches over translations and the number of the wire's atoms, with the lowest forms relaxed in r²SCAN. The orientation and termination were chosen, and the interface was kept sharp."}, "in_the_perfect_crystal": [{"form": "interstitial", "r²SCAN": {"nearest_site_of_the_clean_cell_A": 1.9, "guest_to_neighbours_A": {"Rh": [2.0, 2.0, 2.0, 2.0, 2.0, 2.0]}, "guest_Voronoi_volume_A3": 8.0, "largest_move_of_the_host_A": 0.1, "guest_Bader_charge_e": -0.91}}, {"form": "interstitial", "r²SCAN": {"nearest_site_of_the_clean_cell_A": 1.64, "guest_to_neighbours_A": {"Rh": [1.86, 1.86, 1.86, 1.86]}, "guest_Voronoi_volume_A3": 9.7, "largest_move_of_the_host_A": 0.22, "guest_Bader_charge_e": -0.8, "above_the_lowest_eV": 0.11}}], "at_the_interface": [{"form": "interstitial, 2.2 Å from the plane", "such_places_per_nm2": 15.99, "r²SCAN": {"nearest_site_of_the_clean_cell_A": 1.89, "guest_to_neighbours_A": {"Rh": [1.99, 1.99, 1.99, 2.02, 2.02, 2.02]}, "guest_Voronoi_volume_A3": 8.1, "largest_move_of_the_host_A": 0.1, "guest_Bader_charge_e": -0.92, "segregation_energy_eV": -0.14}}, {"form": "interstitial, 4.4 Å from the plane", "such_places_per_nm2": 15.99, "r²SCAN": {"nearest_site_of_the_clean_cell_A": 1.89, "guest_to_neighbours_A": {"Rh": [1.99, 1.99, 2.0, 2.0, 2.01, 2.01]}, "guest_Voronoi_volume_A3": 8.0, "largest_move_of_the_host_A": 0.1, "guest_Bader_charge_e": -0.9, "segregation_energy_eV": -0.07}}, {"form": "interstitial, 2.7 Å from the plane", "such_places_per_nm2": 15.99, "r²SCAN": {"nearest_site_of_the_clean_cell_A": 1.65, "guest_to_neighbours_A": {"Rh": [1.86, 1.86, 1.86, 1.87]}, "guest_Voronoi_volume_A3": 9.8, "largest_move_of_the_host_A": 0.21, "guest_Bader_charge_e": -0.81, "segregation_energy_eV": -0.05}}, {"form": "interstitial, 0.3 Å from the plane, towards the Ru", "such_places_per_nm2": 15.99, "r²SCAN": {"nearest_site_of_the_clean_cell_A": 1.43, "guest_to_neighbours_A": {"Rh": [1.83], "Ru": [1.88, 1.88, 1.88]}, "guest_Voronoi_volume_A3": 9.5, "largest_move_of_the_host_A": 0.4, "guest_Bader_charge_e": -0.93, "segregation_energy_eV": -0.03}}, {"form": "interstitial, on the plane", "such_places_per_nm2": 15.99, "r²SCAN": {"nearest_site_of_the_clean_cell_A": 1.82, "guest_to_neighbours_A": {"Rh": [1.97, 1.97, 1.97], "Ru": [2.04, 2.04, 2.04]}, "guest_Voronoi_volume_A3": 8.0, "largest_move_of_the_host_A": 0.15, "guest_Bader_charge_e": -1.01, "segregation_energy_eV": 0.28}}, {"form": "interstitial, 1.7 Å from the plane", "such_places_per_nm2": 15.99, "r²SCAN": {"nearest_site_of_the_clean_cell_A": 1.65, "guest_to_neighbours_A": {"Rh": [1.86, 1.86, 1.86, 1.86]}, "guest_Voronoi_volume_A3": 9.7, "largest_move_of_the_host_A": 0.22, "guest_Bader_charge_e": -0.81, "segregation_energy_eV": 0.3}}], "lowest_form": {"segregation_energy_eV": {"r²SCAN": -0.14, "PBEsol": -0.12, "RPBE": -0.13}, "agreement": "The methods agree on the sign. In r²SCAN, PBEsol and RPBE the interface binds the guest. They span 0.02 eV, or 14% of the largest."}, "cohesion": {"method": "The cell is parted between its two materials by 13 Å of vacuum, with a dipole correction, and relaxed. The change in the work of separation is the guest's energy on the faces less that in its lowest form at the interface (Rice and Wang's measure), so a positive one strengthens it and a negative one embrittles it. This is ideal brittle parting, with no plasticity, and it matters only as far as the guest gathers there. r²SCAN relaxed 5 of the potential's forms on the faces. The two materials stay joined at the cell's second interface.", "lab_check": "This sort missed its lab check, of the sign of a guest's effect on adhesion. With the guest in the lowest form that counted on either face, r²SCAN (in some cases r²SCAN+rVV10) had the right sign in 12 of 13 cases where it lowers a measured adhesion, and in 6 of 11 where it raises one (3 of 11 before we found values on oxides' faces unsound, and stopped counting them). With the guest kept on the wire's face those were 9 of 13 and 9 of 11. Most of the measurements are loose, and a bare face can be far more reactive than a real one.", "doubts": ["Some of these results are doubtful; see the notes after them."], "with_the_guest_on_the_face_of_the_wire": {"form": "added, 1.1 Å beyond the outermost plane of the face of Rh", "r²SCAN": {"guest_to_neighbours_A": {"Rh": [1.88, 1.89, 1.89]}, "largest_move_of_the_host_A": 0.11, "guest_Bader_charge_e": -0.72, "change_in_work_function_eV": 0.12, "segregation_energy_eV": -2.22}, "change_in_work_of_separation_eV_per_guest": {"r²SCAN": -2.08, "PBEsol": -2.11, "RPBE": -2.04}, "at_this_coverage": {"r²SCAN": {"J_m2": -0.44, "percent_of_the_clean_work": -8.7}}, "agreement": "The methods agree on the sign. In r²SCAN, PBEsol and RPBE it lowers the work of this parting, which isn't the easiest. They span 0.07 eV, or 3% of the largest."}, "with_the_guest_on_the_face_of_the_other_material": {"form": "added, 1.1 Å beyond the outermost plane of the face of Ru", "r²SCAN": {"guest_to_neighbours_A": {"Ru": [1.91, 1.91, 1.91]}, "largest_move_of_the_host_A": 0.11, "guest_Bader_charge_e": -0.92, "change_in_work_function_eV": 0.1, "segregation_energy_eV": -2.92}, "change_in_work_of_separation_eV_per_guest": {"r²SCAN": -2.79, "PBEsol": -2.75, "RPBE": -2.7}, "at_this_coverage": {"r²SCAN": {"J_m2": -0.6, "percent_of_the_clean_work": -11.7}}, "agreement": "The methods agree on the sign. In r²SCAN, PBEsol and RPBE it lowers the work of separation of the interface. They span 0.09 eV, or 3% of the largest."}, "notes_on_the_results": {"doubts": ["In r²SCAN, on the faces, the cell without the guest is magnetic, which may be an artefact.", "The clean Rh parts more easily within itself, so this isn't where the joint would break, and its own atoms may also gain by staying on the other face."]}}, "structure": {"about": "The lowest form at the interface, relaxed in r²SCAN, in Å, from the guest outwards. The interface is normal to z.", "cell": [[8.062, 4.654, 0.0], [-8.062, 4.654, 0.0], [1.344, -0.776, 23.932]], "atoms": "N 0.00 0.00 0.00; Rh -1.41 -0.81 -1.14; Rh 1.41 -0.81 -1.14; Rh 0.00 1.63 -1.14; Rh -1.41 0.82 1.19; Rh 0.00 -1.63 1.19; Rh 1.41 0.82 1.19; Rh 0.00 -3.15 -1.10; Rh -2.73 1.58 -1.10; Rh 2.73 1.58 -1.10; Rh 0.00 0.00 -3.34; Rh 2.73 -1.57 1.17; Rh -2.73 -1.57 1.17; Rh 0.00 3.15 1.17; Ru 0.00 0.01 3.37; Rh -4.04 -0.77 -1.08; Rh -1.35 3.88 -1.08; Rh 4.04 -0.77 -1.08; Rh -1.34 -2.33 -3.30; Rh 1.34 -2.33 -3.30; Rh 2.69 0.01 -3.30; Rh -2.69 0.01 -3.30; Rh -1.35 2.33 -3.30; Rh 1.35 2.33 -3.30; Rh 1.36 -3.88 1.16; Rh 4.04 0.77 1.16; Rh -4.04 0.77 1.16; Ru -1.34 -2.32 3.33; Ru 1.35 -2.32 3.33; Ru -2.69 0.00 3.33; Ru 2.69 0.01 3.33; Ru -1.34 2.33 3.33; Ru 1.34 2.34 3.33; Ru 0.00 -1.55 5.45; Ru -1.35 0.78 5.45; Ru 1.35 0.78 5.45; Rh -4.03 -2.32 -3.29; Rh 0.00 4.65 -3.29; Rh -5.38 1.54 -1.08; Rh 5.38 1.54 -1.08; Rh 0.00 -1.55 -5.49; Rh -1.35 0.78 -5.49; Rh 1.35 0.78 -5.49; Rh -4.04 2.33 -3.29; Rh 5.38 -1.54 1.16; Rh -5.38 -1.54 1.16; Ru 0.00 -4.65 3.33; Ru -4.03 -2.32 3.33; Ru 4.03 -2.32 3.33; Ru 2.69 -1.55 5.45; Ru -2.69 -1.55 5.45; Ru 0.00 3.11 5.45; Rh -2.69 -1.55 -5.48; Rh 2.69 -1.55 -5.48; Rh 0.00 3.11 -5.48; Rh -5.37 0.00 -3.29; Rh 5.38 0.00 -3.29; Ru -5.37 0.01 3.33; Ru 5.38 0.01 3.33; Ru 1.34 -3.88 5.44; Ru -1.34 -3.88 5.44; Ru -4.03 0.78 5.44; Ru 4.03 0.78 5.44; Rh -6.71 -0.77 -1.08; Rh -1.34 -3.88 -5.48; Rh 6.70 0.78 1.16; Rh 4.03 0.78 -5.48; Rh -4.03 0.78 -5.48; Rh -2.69 3.11 -5.48; Ru 0.00 0.00 7.59; Ru -5.38 -1.55 5.44; Ru 5.38 -1.55 5.44; Rh -1.34 -0.77 -7.67; Rh 0.00 1.55 -7.67; Rh 1.34 -0.77 -7.67; Rh -5.37 -1.55 -5.48; Ru -1.34 -2.32 7.58; Ru 1.34 -2.33 7.58; Ru -2.69 0.01 7.58; Ru 2.69 0.01 7.58; Ru -1.34 2.33 7.58; Ru 1.35 2.33 7.58; Rh 0.00 -3.10 -7.67; Rh 2.69 1.55 -7.67; Rh -2.69 1.55 -7.67; Rh -2.69 -3.10 -7.67; Rh 4.03 -0.77 -7.67; Rh -4.03 -0.77 -7.67; Rh -1.34 3.88 -7.67; Rh -6.72 0.78 -5.48; Ru 0.00 -4.65 7.58; Ru -4.03 -2.32 7.58; Ru 4.03 -2.32 7.58; Ru -5.37 0.00 7.58; Ru 5.38 0.00 7.58; Rh -5.38 1.55 -7.67; Ru 0.00 -1.55 9.69; Ru 1.34 0.78 9.69; Ru -1.34 0.78 9.69; Rh 0.00 0.00 -9.86; Ru 2.69 -1.55 9.69; Ru -2.69 -1.55 9.69; Ru 0.00 3.10 9.69; Rh 1.34 -2.32 -9.86; Rh -1.34 -2.32 -9.86; Rh 2.69 0.00 -9.86; Rh -2.69 0.00 -9.86; Rh 1.34 2.33 -9.86; Rh -1.35 2.33 -9.86; Rh -6.72 -0.78 -7.67; Ru -1.34 -3.88 9.69; Ru 1.34 -3.88 9.69; Ru 4.03 0.78 9.69; Ru -4.03 0.78 9.69; Rh -4.03 -2.32 -9.86; Rh -4.03 2.33 -9.86; Ru 5.37 -1.55 9.69; Ru -5.38 -1.55 9.69; Rh 5.37 0.00 -9.86; Rh -5.38 0.00 -9.86; Rh 0.00 0.00 11.85; Rh 1.34 -2.33 11.85; Rh -1.34 -2.33 11.85; Rh 2.69 0.00 11.85; Rh -2.69 0.00 11.85; Rh 1.34 2.33 11.85; Rh -1.34 2.33 11.85; Rh -8.06 0.00 -9.86; Rh 4.03 -2.33 11.85; Rh 0.00 -4.65 11.85; Rh -4.03 -2.33 11.85; Rh 5.37 0.00 11.85; Rh -5.38 0.00 11.85"}, "run_times": ["relaxations with the learned potential PET-MAD, which propose the guest's sites, 4 runs (108 to 132 atoms): 52 to 161 s each on 16 vCPUs (AMD EPYC, Intel Xeon).", "r²SCAN relaxation, 13 runs (108 to 133 atoms): 135 to 498 s each on 8 vCPUs (AMD EPYC, Intel Xeon).", "r²SCAN single point, with a search for lower electronic states, in the DFT code, 3 runs (108 to 109 atoms): 35 to 39 s each on one H200.", "PBEsol stresses of the perfect crystal, for its lattice, in the DFT code (1 atoms): 6 s on 16 vCPUs (AMD EPYC).", "PBEsol single point, with a search for lower electronic states, in the DFT code, 6 runs (108 to 133 atoms): 24 to 65 s each on one H100.", "RPBE stresses of the perfect crystal, for its lattice, in the DFT code (1 atoms): 5 s on 16 vCPUs (AMD EPYC).", "RPBE single point, with a search for lower electronic states, in the DFT code, 4 runs (108 to 133 atoms): 23 to 30 s each on one H200.", "r²SCAN single point, with a search for lower electronic states, in the DFT code, 7 runs (132 to 133 atoms): 764 to 1,161 s each on 16 vCPUs (AMD EPYC).", "PBEsol single point, with a search for lower electronic states, in the DFT code, 2 runs (132 to 133 atoms): 28 s each on one H200.", "r²SCAN relaxation, 7 runs (132 to 133 atoms): 440 to 2,150 s each on 16 vCPUs (AMD EPYC, Intel Xeon).", "r²SCAN single point, with a search for lower electronic states, in the DFT code, in which at least one calculation stopped for want of memory (132 atoms): 9,055 s on 16 vCPUs (Intel Xeon).", "r²SCAN single point, with a search for lower electronic states, in the DFT code, 4 runs (132 to 133 atoms): 1,529 to 4,124 s each on 32 vCPUs (AMD EPYC 9755, Intel Xeon).", "RPBE single point, with a search for lower electronic states, in the DFT code, 4 runs (132 to 133 atoms): 54 to 66 s each on one H100."]}